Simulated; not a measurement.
{"material": "YSb on Ga₂AsSb(001)", "family": "semiconductors under one contact", "design": {"semiconductor": "Ga2AsSb", "face": "(001)", "contact": "YSb"}, "name": "YSb on Ga₂AsSb(001)", "semiconductor": "Ga2AsSb", "semiconductor_face": "(001)", "contact": "YSb", "contact_structure": "rock salt", "contact_space_group": "Fm-3m", "spin": "none, so any magnetic order is left out", "terminating_element": null, "segregated_element": null, "method": "Periodic cells of alternating semiconductor and contact, each with two interfaces and its own orientation of the contact, which takes the strain. The learned potential PET-MAD chose each cell's endings and arrangement. Our DFT code then relaxed all but the semiconductor's middle in r²SCAN (PAW, 480 eV). A barrier joins r²SCAN's Fermi level to the bulk's HSE06 band edges through the electrostatic potential in that middle, with spin–orbit coupling in the valence edge. It and the interface energy are means of the cell's two interfaces. The interface energy is against the bulk semiconductor and the strained contact, whose strain energy is the learned potential's, at the chemical potentials given, which are in the middle of any range that is left free, and against the pure element for any added atoms. That with no reservoir has each cell at the potentials that favour it least, of those that the two crystals allow with the difference between the two mixed elements held as given. A relaxation has settled once its forces are under 0.12 eV/Å and the next step promises under 0.03 eV, or once they are under 0.35 eV/Å and two steps have gained under 0.03 eV.", "check_against_measurements": {"summary": "The calculated electron barriers were compared with 84 published values, for cleanly laid metals and a few silicides on 16 semiconductors, and their difference between two semiconductors under one contact was 0.42 eV off (root mean square), or 0.38 eV without two partly finished cases. Diamond, SiC, GaN and ZnO were then set aside, as their barriers had been 0.6 to 1.2 eV off in separate checks of changing the contact, and on the other eleven it was 0.30 eV off, against 0.58 eV for predicting none, with barriers that were 0.16 eV too low on average, and nearly 0.4 eV on ZnS, ZnTe and CdTe. The difference between two contacts on one III–V crystal was worse than predicting none, and so was that between two nitrides or other such compounds on Si or Ge. On Ge, counting a later comparison, six of the seven contacts that were calculated under 0.35 eV measure 0.49 to 0.60. The ordered alloys, InAs, GaSb, AlSb, AlP, BP, BAs, BeTe, CdSe, the polar faces of CdS, compound contacts on any of these but Si and Ge, hole barriers, interface energies and the effect of changing the face are unchecked.", "properties": {"electron barrier": {"bar": "missed, with an error in a change of 0.42 eV, against a bar of 0.40 and 1.50 for predicting no change, once two partly finished cases are counted", "least_change_taken_as_resolved": "0.45 eV"}}, "failed": {"a barrier's change between two contacts on one III–V crystal": "an error in a change of 0.22 eV, against a bar of 0.40 and 0.17 for predicting no change", "a barrier's change between two nitrides or other such compounds on Si or Ge": "an error in a change of 0.36 eV, against a bar of 0.40 and 0.26 for predicting no change"}}, "notes": ["arsenic's chemical potential is against its layers as r²SCAN relaxed them, which lie much further apart than in grey arsenic", "every interface is clean and at 0 K; the search lets the outer 3 to 4 Å of each crystal mix, which for a reactive metal can take up most or all of the contact, as that may be only 11 Å thick", "the search is short and can miss the lowest arrangement, and the barriers have no image lowering or band bending", "the k-mesh is shifted to leave out the zone's centre, so states at a band's very edge aren't sampled; a negative barrier means that the Fermi level lies in the band, and its size is rough", "VASP supplied the band edges' small steps from the k-mesh to the true extrema, and the spin–orbit shift", "the two mixed elements' chemical potentials differ as the energies of formation of GaAs and GaSb do, or as nearly as the contact allows", "Ga₂AsSb is an ordered crystal, which stands for the alloy with equal parts", "a parent compound's calculated gap is 0.2 to 0.4 eV too narrow, so this crystal's is probably narrower than the real alloy's"], "caution": "Some of these results are doubtful; see the notes after them.", "electron_barrier_eV": 0.33, "hole_barrier_eV": 0.08, "hse06_band_gap_eV": 0.41, "interface_energy_J_per_m2": 0.68, "interface_energy_with_no_reservoir_J_per_m2": 0.73, "values_are": "means over the cells", "cells_without_a_result": 0, "barrier_standard_error_eV": 0.13, "barrier_standard_error_is": "from these cells' scatter", "chemical_potentials_against_the_elements_eV": {"Ga": -0.2, "As": -0.63, "Sb": -0.2, "Y": -2.64}, "cells": [{"contact_face": "(100)", "contact_strains_percent": [-4.9, -4.9], "area_angstrom2": 69.7, "formula": "As16Ga38Sb40Y16", "electron_barrier_eV": 0.55, "hole_barrier_eV": -0.14, "interface_energy_J_per_m2": 0.49, "k_mesh": [4, 4, 1], "largest_force_eV_per_angstrom": 0.09, "relaxation_settled": true, "thickest_mixed_layer_angstrom": 0.0, "contact_atoms": 36, "contact_atoms_over_3.6_angstrom_from_the_semiconductors": 22, "structure_from_the_learned_potential": {"lattice_angstrom": [[8.351, 0.0, 0.0], [0.0, 8.351, 0.0], [-4.171, -4.203, 42.457]], "species": ["Ga", "Sb", "Sb", "Sb", "Sb", "Ga", "Ga", "Ga", "Ga", "Sb", "Sb", "Sb", "Sb", "Ga", "Ga", "Ga", "Ga", "As", "As", "As", "As", "Ga", "Ga", "Ga", "Ga", "Sb", "Sb", "Sb", "Sb", "Ga", "Ga", "Ga", "Ga", "As", "As", "As", "As", "Ga", "Ga", "Ga", "Ga", "Sb", "Sb", "Sb", "Sb", "Ga", "Ga", "Ga", "Ga", "As", "As", "As", "As", "Ga", "Ga", "Ga", "Ga", "Sb", "Sb", "Sb", "Sb", "Ga", "Ga", "Ga", "Ga", "As", "As", "As", "As", "Ga", "Ga", "Ga", "Ga", "Sb", "Sb", "Sb", "Sb", "Ga", "Sb", "Sb", "Y", "Y", "Sb", "Sb", "Y", "Y", "Y", "Y", "Y", "Y", "Sb", "Sb", "Sb", "Sb", "Y", "Y", "Y", "Y", "Sb", "Sb", "Sb", "Sb", "Y", "Y", "Y", "Y", "Sb", "Sb", "Sb", "Sb"], "cartesian_positions_angstrom": [[8.349, 8.36, -14.352], [5.625, 4.179, -13.406], [2.727, 4.178, -13.408], [2.454, 8.354, -13.429], [5.894, 8.355, -13.425], [6.15, 2.109, -11.857], [2.198, 2.11, -11.86], [6.151, 6.248, -11.858], [2.2, 6.247, -11.859], [8.351, 6.236, -10.384], [8.351, 2.127, -10.384], [4.173, 2.068, -10.126], [4.175, 6.295, -10.126], [0.003, 0.006, -8.786], [8.354, 4.181, -8.728], [4.178, 4.181, -8.614], [4.178, 0.006, -8.564], [6.309, 8.356, -7.286], [6.289, 4.18, -7.283], [2.047, 0.004, -7.286], [2.066, 4.18, -7.283], [6.276, 6.268, -5.913], [6.276, 2.092, -5.913], [2.075, 6.268, -5.913], [2.075, 2.093, -5.913], [8.351, 6.264, -4.326], [0.0, 2.088, -4.326], [4.176, 6.264, -4.326], [4.176, 2.088, -4.326], [0.0, 0.0, -2.748], [0.0, 4.176, -2.748], [4.176, 0.0, -2.748], [4.176, 4.176, -2.748], [6.264, 8.351, -1.374], [6.264, 4.176, -1.374], [2.088, 0.0, -1.374], [2.088, 4.176, -1.374], [6.264, 6.264, 0.0], [6.264, 2.088, 0.0], [2.088, 6.264, 0.0], [2.088, 2.088, 0.0], [8.351, 6.264, 1.579], [0.0, 2.088, 1.579], [4.176, 6.264, 1.579], [4.176, 2.088, 1.579], [0.0, 0.0, 3.158], [0.0, 4.176, 3.158], [4.176, 0.0, 3.158], [4.176, 4.176, 3.158], [6.264, 8.351, 4.531], [6.264, 4.176, 4.531], [2.088, 0.0, 4.531], [2.088, 4.176, 4.531], [6.263, 6.252, 5.914], [6.263, 2.101, 5.914], [2.085, 6.252, 5.914], [2.085, 2.101, 5.914], [4.174, 2.116, 7.49], [4.174, 6.228, 7.49], [-0.002, 2.135, 7.497], [-0.001, 6.21, 7.497], [0.001, -0.003, 8.987], [4.176, -0.003, 9.017], [4.176, 4.172, 9.153], [0.0, 4.173, 9.203], [2.069, -0.004, 10.331], [6.282, -0.005, 10.33], [2.121, 4.173, 10.582], [6.23, 4.172, 10.583], [2.111, 1.977, 11.847], [2.115, 6.368, 11.85], [6.237, 1.974, 11.848], [6.239, 6.368, 11.849], [4.174, 1.447, 13.419], [4.178, 6.895, 13.42], [0.001, 6.632, 13.415], [-0.0, 1.713, 13.417], [0.009, 4.172, 14.32], [2.07, 4.171, 16.299], [6.288, 4.171, 16.302], [4.179, 6.269, 16.538], [4.179, 2.072, 16.539], [6.247, -0.005, 16.551], [2.111, -0.005, 16.551], [0.004, 2.022, 16.631], [0.004, 6.321, 16.634], [2.073, 4.17, 19.537], [2.105, -0.007, 19.661], [6.284, 4.17, 19.539], [6.254, -0.006, 19.661], [0.002, 6.26, 19.735], [0.003, 2.08, 19.734], [4.178, 6.234, 19.691], [4.178, 2.106, 19.689], [0.006, 2.065, 22.845], [0.005, 6.264, 22.844], [4.181, 2.101, 22.855], [4.181, 6.23, 22.858], [6.273, 4.166, 22.687], [6.243, -0.01, 22.803], [2.087, 4.166, 22.686], [2.118, -0.01, 22.803], [6.28, -0.016, 25.931], [6.325, 4.159, 25.793], [2.085, -0.017, 25.933], [2.039, 4.16, 25.793], [4.181, 2.094, 26.129], [4.181, 6.226, 26.133], [0.006, 2.059, 25.958], [0.006, 6.261, 25.958]]}, "structure_relaxed_in_r2scan": {"lattice_angstrom": [[8.351, 0.0, 0.0], [0.0, 8.351, 0.0], [-4.17, -4.192, 42.513]], "species": ["Ga", "Sb", "Sb", "Sb", "Sb", "Ga", "Ga", "Ga", "Ga", "Sb", "Sb", "Sb", "Sb", "Ga", "Ga", "Ga", "Ga", "As", "As", "As", "As", "Ga", "Ga", "Ga", "Ga", "Sb", "Sb", "Sb", "Sb", "Ga", "Ga", "Ga", "Ga", "As", "As", "As", "As", "Ga", "Ga", "Ga", "Ga", "Sb", "Sb", "Sb", "Sb", "Ga", "Ga", "Ga", "Ga", "As", "As", "As", "As", "Ga", "Ga", "Ga", "Ga", "Sb", "Sb", "Sb", "Sb", "Ga", "Ga", "Ga", "Ga", "As", "As", "As", "As", "Ga", "Ga", "Ga", "Ga", "Sb", "Sb", "Sb", "Sb", "Ga", "Sb", "Sb", "Y", "Y", "Sb", "Sb", "Y", "Y", "Y", "Y", "Y", "Y", "Sb", "Sb", "Sb", "Sb", "Y", "Y", "Y", "Y", "Sb", "Sb", "Sb", "Sb", "Y", "Y", "Y", "Y", "Sb", "Sb", "Sb", "Sb"], "cartesian_positions_angstrom": [[8.351, 8.355, -14.284], [5.624, 4.178, -13.402], [2.727, 4.179, -13.402], [2.478, 8.354, -13.458], [5.873, 8.353, -13.458], [6.162, 2.103, -11.858], [2.187, 2.104, -11.858], [6.164, 6.253, -11.858], [2.189, 6.253, -11.858], [8.352, 6.236, -10.385], [8.351, 2.122, -10.385], [4.175, 2.054, -10.158], [4.176, 6.304, -10.158], [0.0, 0.003, -8.784], [8.352, 4.179, -8.727], [4.176, 4.179, -8.638], [4.176, 0.003, -8.564], [6.309, 8.354, -7.293], [6.284, 4.178, -7.297], [2.043, 0.003, -7.293], [2.069, 4.178, -7.297], [6.277, 6.264, -5.911], [6.277, 2.093, -5.911], [2.075, 6.264, -5.911], [2.075, 2.093, -5.911], [8.351, 6.264, -4.326], [0.0, 2.088, -4.326], [4.176, 6.264, -4.326], [4.176, 2.088, -4.326], [0.0, 0.0, -2.748], [0.0, 4.176, -2.748], [4.176, 0.0, -2.748], [4.176, 4.176, -2.748], [6.264, 8.351, -1.374], [6.264, 4.176, -1.374], [2.088, 0.0, -1.374], [2.088, 4.176, -1.374], [6.264, 6.264, 0.0], [6.264, 2.088, 0.0], [2.088, 6.264, 0.0], [2.088, 2.088, 0.0], [8.351, 6.264, 1.579], [0.0, 2.088, 1.579], [4.176, 6.264, 1.579], [4.176, 2.088, 1.579], [0.0, 0.0, 3.158], [0.0, 4.176, 3.158], [4.176, 0.0, 3.158], [4.176, 4.176, 3.158], [6.264, 8.351, 4.531], [6.264, 4.176, 4.531], [2.088, 0.0, 4.531], [2.088, 4.176, 4.531], [6.263, 6.25, 5.913], [6.263, 2.101, 5.912], [2.087, 6.25, 5.913], [2.088, 2.101, 5.913], [4.175, 2.116, 7.494], [4.175, 6.231, 7.494], [-0.001, 2.141, 7.496], [-0.001, 6.206, 7.496], [-0.001, -0.003, 8.968], [4.175, -0.003, 9.018], [4.175, 4.173, 9.138], [-0.0, 4.173, 9.191], [2.06, -0.004, 10.335], [6.29, -0.003, 10.335], [2.119, 4.173, 10.571], [6.231, 4.173, 10.571], [2.108, 1.984, 11.839], [2.109, 6.36, 11.84], [6.242, 1.984, 11.84], [6.242, 6.361, 11.84], [4.174, 1.444, 13.401], [4.175, 6.9, 13.4], [-0.0, 6.653, 13.427], [-0.001, 1.692, 13.426], [0.003, 4.172, 14.226], [2.077, 4.17, 16.32], [6.279, 4.171, 16.32], [4.178, 6.279, 16.498], [4.178, 2.062, 16.499], [6.263, -0.005, 16.574], [2.093, -0.005, 16.574], [0.002, 2.04, 16.602], [0.002, 6.301, 16.602], [2.083, 4.169, 19.598], [2.102, -0.007, 19.698], [6.273, 4.169, 19.598], [6.254, -0.007, 19.698], [0.003, 6.264, 19.71], [0.002, 2.074, 19.711], [4.178, 6.245, 19.67], [4.178, 2.093, 19.671], [0.003, 2.077, 22.812], [0.003, 6.255, 22.811], [4.179, 2.09, 22.851], [4.179, 6.242, 22.849], [6.269, 4.166, 22.742], [6.255, -0.01, 22.85], [2.089, 4.166, 22.742], [2.103, -0.01, 22.849], [6.287, -0.013, 26.012], [6.308, 4.163, 25.853], [2.072, -0.012, 26.011], [2.052, 4.163, 25.853], [4.18, 2.091, 26.144], [4.18, 6.235, 26.143], [0.004, 2.075, 25.947], [0.004, 6.25, 25.946]]}}, {"contact_face": "(110)", "contact_strains_percent": [0.9, -4.9], "area_angstrom2": 104.6, "formula": "As28Ga52Sb49Y24", "electron_barrier_eV": -0.04, "hole_barrier_eV": 0.45, "interface_energy_J_per_m2": 0.83, "rough_electron_barriers_at_the_semiconductors_upper_and_lower_faces_from_the_field_in_its_middle_eV": [-0.34, 0.26], "k_mesh": [4, 2, 1], "largest_force_eV_per_angstrom": 0.06, "relaxation_settled": true, "thickest_mixed_layer_angstrom": 0.2, "contact_atoms": 48, "contact_atoms_over_3.6_angstrom_from_the_semiconductors": 29, "structure_from_the_learned_potential": {"lattice_angstrom": [[8.351, 0.0, 0.0], [0.0, 12.527, 0.0], [-1.897, 3.801, 39.504]], "species": ["Sb", "Sb", "Sb", "Sb", "Y", "Y", "Y", "Y", "As", "Sb", "Y", "Y", "Y", "Y", "Sb", "Sb", "Ga", "Ga", "As", "As", "As", "As", "Ga", "Ga", "Sb", "Ga", "Ga", "Ga", "Sb", "Sb", "Sb", "Sb", "Sb", "Sb", "Ga", "Ga", "Ga", "Ga", "Ga", "Ga", "As", "As", "As", "As", "As", "As", "Ga", "Ga", "Ga", "Ga", "Ga", "Ga", "Sb", "Sb", "Sb", "Sb", "Sb", "Sb", "Ga", "Ga", "Ga", "Ga", "Ga", "Ga", "As", "As", "As", "As", "As", "As", "Ga", "Ga", "Ga", "Ga", "Ga", "Ga", "Sb", "Sb", "Sb", "Sb", "Sb", "Sb", "Ga", "Ga", "Ga", "Ga", "Ga", "Ga", "As", "As", "As", "As", "As", "As", "Ga", "Ga", "Ga", "Ga", "Ga", "Ga", "Sb", "Sb", "Sb", "Sb", "Sb", "Sb", "Ga", "Ga", "Ga", "Ga", "Ga", "Ga", "As", "As", "As", "Sb", "As", "As", "Ga", "Ga", "Ga", "Y", "Y", "Y", "Y", "Sb", "Sb", "Sb", "Sb", "Sb", "Sb", "Y", "Sb", "Sb", "Y", "Y", "Y", "Y", "Y", "Y", "Y", "Sb", "Sb", "Sb", "Sb", "Y", "Y", "Y", "Y", "Sb", "Sb", "Sb", "Sb"], "cartesian_positions_angstrom": [[6.089, 9.974, -17.553], [6.073, 3.72, -17.444], [1.909, 9.989, -17.463], [1.843, 3.734, -17.399], [6.014, 6.843, -17.587], [1.796, 6.898, -17.552], [6.076, 0.574, -17.318], [1.887, 0.574, -17.31], [8.186, 0.561, -15.343], [3.907, 6.69, -15.408], [4.127, 9.792, -15.284], [8.115, 10.145, -15.238], [4.012, 3.624, -15.149], [8.128, 3.49, -15.098], [8.014, 6.885, -15.138], [3.99, 0.471, -15.029], [1.934, 7.543, -13.786], [6.354, 0.182, -13.651], [1.978, 9.996, -13.581], [6.232, 8.301, -13.512], [6.082, 4.173, -13.268], [1.917, 3.853, -13.207], [6.603, 10.511, -12.286], [6.261, 2.096, -12.011], [2.04, 1.572, -11.929], [6.176, 6.22, -11.946], [1.982, 5.948, -11.915], [2.184, 10.523, -11.332], [4.087, 6.28, -10.346], [4.533, 10.474, -10.335], [8.275, 6.278, -10.321], [4.261, 2.063, -10.227], [8.227, 2.103, -10.176], [8.261, 10.512, -10.169], [4.2, 8.36, -8.734], [4.152, 4.23, -8.707], [8.339, 8.33, -8.681], [4.254, 12.501, -8.647], [8.33, 4.25, -8.666], [8.322, 0.047, -8.567], [6.266, 0.006, -7.198], [6.238, 4.177, -7.3], [6.258, 8.33, -7.292], [2.122, 12.517, -7.301], [2.078, 4.194, -7.303], [2.103, 8.375, -7.333], [6.262, 10.411, -5.894], [6.258, 2.115, -5.887], [6.259, 6.258, -5.908], [2.089, 10.441, -5.917], [2.093, 2.092, -5.924], [2.092, 6.286, -5.925], [0.0, 10.439, -4.326], [8.351, 2.088, -4.326], [0.0, 6.264, -4.326], [4.176, 10.439, -4.326], [4.176, 2.088, -4.326], [4.176, 6.264, -4.326], [0.0, 0.0, -2.748], [8.351, 4.176, -2.748], [8.351, 8.351, -2.748], [4.176, 12.527, -2.748], [4.176, 4.176, -2.748], [4.176, 8.351, -2.748], [6.264, 0.0, -1.374], [6.264, 4.176, -1.374], [6.264, 8.351, -1.374], [2.088, 12.527, -1.374], [2.088, 4.176, -1.374], [2.088, 8.351, -1.374], [6.264, 10.439, 0.0], [6.264, 2.088, 0.0], [6.264, 6.264, 0.0], [2.088, 10.439, 0.0], [2.088, 2.088, 0.0], [2.088, 6.264, 0.0], [0.0, 10.439, 1.579], [8.351, 2.088, 1.579], [0.0, 6.264, 1.579], [4.176, 10.439, 1.579], [4.176, 2.088, 1.579], [4.176, 6.264, 1.579], [0.0, 0.0, 3.158], [8.351, 4.176, 3.158], [8.351, 8.351, 3.158], [4.176, 12.527, 3.158], [4.176, 4.176, 3.158], [4.176, 8.351, 3.158], [6.264, 0.0, 4.531], [6.264, 4.176, 4.531], [6.264, 8.351, 4.531], [2.088, 12.527, 4.531], [2.088, 4.176, 4.531], [2.088, 8.351, 4.531], [6.262, 10.454, 5.761], [6.26, 2.089, 6.038], [6.264, 6.239, 5.892], [2.084, 10.45, 5.824], [2.085, 2.085, 6.0], [2.093, 6.255, 5.912], [4.211, 10.478, 7.288], [8.309, 10.472, 7.289], [8.338, 6.219, 7.496], [4.195, 6.233, 7.507], [4.14, 2.047, 7.738], [0.025, 2.044, 7.738], [8.232, 8.43, 8.842], [4.321, 8.449, 8.854], [4.244, 12.296, 9.145], [8.252, 12.294, 9.144], [4.1, 4.249, 9.248], [0.059, 4.246, 9.249], [2.094, 8.752, 9.931], [6.287, 8.731, 10.335], [6.247, 12.259, 10.631], [2.071, 11.372, 10.643], [6.256, 4.31, 10.735], [2.078, 4.588, 10.823], [2.069, 6.965, 11.597], [6.256, 6.749, 11.671], [6.25, 1.874, 11.801], [8.147, 10.789, 12.747], [4.21, 10.812, 12.866], [0.022, 4.366, 13.091], [4.115, 4.381, 13.093], [0.141, 1.327, 13.055], [3.984, 1.349, 13.04], [4.156, 7.571, 13.134], [8.339, 7.564, 13.147], [2.018, 10.641, 15.038], [6.229, 10.634, 15.134], [6.236, 1.268, 15.24], [6.245, 4.386, 15.286], [2.072, 4.404, 15.335], [6.236, 7.459, 15.424], [2.073, 7.483, 15.437], [2.079, 1.276, 15.391], [4.099, 10.672, 17.415], [4.171, 4.382, 17.606], [8.332, 10.67, 17.424], [8.331, 4.386, 17.598], [8.327, 7.536, 17.601], [8.305, 1.26, 17.525], [4.15, 7.536, 17.614], [4.192, 1.256, 17.552], [2.05, 7.489, 19.872], [2.058, 1.262, 19.769], [6.252, 7.498, 19.85], [6.288, 1.258, 19.793], [6.259, 4.382, 19.845], [6.209, 10.645, 19.655], [2.069, 4.384, 19.846], [2.02, 10.644, 19.691]]}, "structure_relaxed_in_r2scan": {"lattice_angstrom": [[8.351, 0.0, 0.0], [0.0, 12.527, 0.0], [-1.888, 3.799, 39.501]], "species": ["Sb", "Sb", "Sb", "Sb", "Y", "Y", "Y", "Y", "As", "Sb", "Y", "Y", "Y", "Y", "Sb", "Sb", "Ga", "Ga", "As", "As", "As", "As", "Ga", "Ga", "Sb", "Ga", "Ga", "Ga", "Sb", "Sb", "Sb", "Sb", "Sb", "Sb", "Ga", "Ga", "Ga", "Ga", "Ga", "Ga", "As", "As", "As", "As", "As", "As", "Ga", "Ga", "Ga", "Ga", "Ga", "Ga", "Sb", "Sb", "Sb", "Sb", "Sb", "Sb", "Ga", "Ga", "Ga", "Ga", "Ga", "Ga", "As", "As", "As", "As", "As", "As", "Ga", "Ga", "Ga", "Ga", "Ga", "Ga", "Sb", "Sb", "Sb", "Sb", "Sb", "Sb", "Ga", "Ga", "Ga", "Ga", "Ga", "Ga", "As", "As", "As", "As", "As", "As", "Ga", "Ga", "Ga", "Ga", "Ga", "Ga", "Sb", "Sb", "Sb", "Sb", "Sb", "Sb", "Ga", "Ga", "Ga", "Ga", "Ga", "Ga", "As", "As", "As", "Sb", "As", "As", "Ga", "Ga", "Ga", "Y", "Y", "Y", "Y", "Sb", "Sb", "Sb", "Sb", "Sb", "Sb", "Y", "Sb", "Sb", "Y", "Y", "Y", "Y", "Y", "Y", "Y", "Sb", "Sb", "Sb", "Sb", "Y", "Y", "Y", "Y", "Sb", "Sb", "Sb", "Sb"], "cartesian_positions_angstrom": [[6.075, 9.98, -17.559], [6.058, 3.732, -17.442], [1.878, 9.98, -17.48], [1.839, 3.727, -17.41], [6.006, 6.854, -17.559], [1.795, 6.88, -17.538], [6.08, 0.578, -17.33], [1.871, 0.572, -17.33], [8.183, 0.564, -15.33], [3.905, 6.706, -15.383], [4.07, 9.818, -15.321], [8.085, 10.143, -15.246], [4.001, 3.631, -15.154], [8.125, 3.494, -15.107], [8.026, 6.878, -15.11], [4.001, 0.477, -15.02], [1.938, 7.56, -13.738], [6.362, 0.17, -13.629], [1.947, 10.008, -13.576], [6.247, 8.288, -13.535], [6.085, 4.156, -13.263], [1.913, 3.833, -13.191], [6.618, 10.485, -12.273], [6.274, 2.078, -12.014], [2.048, 1.543, -11.937], [6.172, 6.22, -11.971], [1.987, 5.94, -11.921], [2.194, 10.508, -11.318], [4.092, 6.274, -10.349], [4.56, 10.474, -10.331], [8.271, 6.277, -10.336], [4.263, 2.067, -10.244], [8.242, 2.1, -10.184], [8.259, 10.518, -10.151], [4.196, 8.358, -8.748], [4.156, 4.221, -8.722], [8.345, 8.327, -8.696], [4.264, 12.518, -8.66], [8.322, 4.244, -8.688], [8.322, 0.061, -8.568], [6.266, 0.01, -7.194], [6.237, 4.176, -7.3], [6.259, 8.326, -7.303], [2.127, 12.518, -7.3], [2.076, 4.196, -7.314], [2.103, 8.373, -7.334], [6.262, 10.406, -5.906], [6.258, 2.121, -5.894], [6.258, 6.254, -5.917], [2.089, 10.439, -5.924], [2.095, 2.098, -5.934], [2.094, 6.28, -5.934], [0.0, 10.439, -4.326], [8.351, 2.088, -4.326], [0.0, 6.264, -4.326], [4.176, 10.439, -4.326], [4.176, 2.088, -4.326], [4.176, 6.264, -4.326], [0.0, 0.0, -2.748], [8.351, 4.176, -2.748], [8.351, 8.351, -2.748], [4.176, 12.527, -2.748], [4.176, 4.176, -2.748], [4.176, 8.351, -2.748], [6.264, 0.0, -1.374], [6.264, 4.176, -1.374], [6.264, 8.351, -1.374], [2.088, 12.527, -1.374], [2.088, 4.176, -1.374], [2.088, 8.351, -1.374], [6.264, 10.439, 0.0], [6.264, 2.088, 0.0], [6.264, 6.264, 0.0], [2.088, 10.439, 0.0], [2.088, 2.088, 0.0], [2.088, 6.264, 0.0], [0.0, 10.439, 1.579], [8.351, 2.088, 1.579], [0.0, 6.264, 1.579], [4.176, 10.439, 1.579], [4.176, 2.088, 1.579], [4.176, 6.264, 1.579], [0.0, 0.0, 3.158], [8.351, 4.176, 3.158], [8.351, 8.351, 3.158], [4.176, 12.527, 3.158], [4.176, 4.176, 3.158], [4.176, 8.351, 3.158], [6.264, 0.0, 4.531], [6.264, 4.176, 4.531], [6.264, 8.351, 4.531], [2.088, 12.527, 4.531], [2.088, 4.176, 4.531], [2.088, 8.351, 4.531], [6.261, 10.457, 5.768], [6.261, 2.084, 6.062], [6.263, 6.233, 5.893], [2.086, 10.451, 5.842], [2.086, 2.083, 6.007], [2.094, 6.25, 5.914], [4.22, 10.49, 7.3], [8.302, 10.485, 7.298], [8.34, 6.201, 7.482], [4.194, 6.215, 7.494], [4.128, 2.04, 7.746], [0.04, 2.037, 7.746], [8.21, 8.413, 8.814], [4.339, 8.432, 8.831], [4.257, 12.3, 9.176], [8.24, 12.296, 9.171], [4.102, 4.248, 9.262], [0.059, 4.244, 9.262], [2.091, 8.743, 9.86], [6.286, 8.716, 10.32], [6.248, 12.296, 10.652], [2.07, 11.351, 10.621], [6.256, 4.293, 10.714], [2.079, 4.612, 10.801], [2.07, 6.991, 11.552], [6.25, 6.717, 11.682], [6.249, 1.899, 11.881], [8.18, 10.791, 12.839], [4.198, 10.812, 12.923], [0.025, 4.37, 13.117], [4.119, 4.388, 13.118], [0.218, 1.338, 12.979], [3.918, 1.361, 12.974], [4.142, 7.592, 13.104], [8.352, 7.58, 13.113], [2.025, 10.662, 15.088], [6.223, 10.648, 15.15], [6.241, 1.279, 15.225], [6.247, 4.393, 15.287], [2.074, 4.417, 15.333], [6.24, 7.486, 15.412], [2.068, 7.506, 15.438], [2.073, 1.299, 15.419], [4.107, 10.669, 17.472], [4.166, 4.394, 17.637], [8.318, 10.664, 17.468], [8.337, 4.393, 17.626], [8.322, 7.532, 17.59], [8.295, 1.267, 17.511], [4.155, 7.529, 17.596], [4.197, 1.265, 17.526], [2.059, 7.51, 19.867], [2.06, 1.266, 19.768], [6.244, 7.522, 19.854], [6.271, 1.273, 19.778], [6.262, 4.392, 19.838], [6.214, 10.654, 19.68], [2.072, 4.395, 19.848], [2.024, 10.656, 19.704]]}}, {"contact_face": "(100)", "contact_strains_percent": [-4.9, -4.9], "area_angstrom2": 87.2, "formula": "As20Ga43Sb45Y25", "electron_barrier_eV": 0.45, "hole_barrier_eV": -0.04, "interface_energy_J_per_m2": 0.66, "k_mesh": [4, 4, 1], "largest_force_eV_per_angstrom": 0.036, "relaxation_settled": true, "thickest_mixed_layer_angstrom": 0.0, "contact_atoms": 50, "contact_atoms_over_3.6_angstrom_from_the_semiconductors": 32, "structure_from_the_learned_potential": {"lattice_angstrom": [[4.176, 8.351, 0.0], [-8.351, 4.176, 0.0], [-1.687, -3.384, 40.576]], "species": ["Y", "Y", "Sb", "Sb", "Sb", "Y", "Y", "Sb", "Sb", "Y", "Ga", "Ga", "Ga", "Ga", "Sb", "Sb", "Sb", "Sb", "Sb", "Ga", "Ga", "Ga", "Ga", "Ga", "As", "As", "As", "As", "As", "Ga", "Ga", "Ga", "Ga", "Ga", "Sb", "Sb", "Sb", "Sb", "Sb", "Ga", "Ga", "Ga", "Ga", "Ga", "As", "As", "As", "As", "As", "Ga", "Ga", "Ga", "Ga", "Ga", "Sb", "Sb", "Sb", "Sb", "Sb", "Ga", "Ga", "Ga", "Ga", "Ga", "As", "As", "As", "As", "As", "Ga", "Ga", "Ga", "Ga", "Ga", "Sb", "Sb", "Sb", "Sb", "Sb", "Ga", "Ga", "Ga", "Ga", "Ga", "As", "As", "As", "As", "As", "Ga", "Ga", "Ga", "Ga", "Y", "Sb", "Sb", "Y", "Y", "Sb", "Sb", "Sb", "Y", "Y", "Y", "Y", "Y", "Y", "Y", "Sb", "Sb", "Sb", "Sb", "Sb", "Y", "Y", "Y", "Y", "Y", "Sb", "Sb", "Sb", "Sb", "Sb", "Y", "Y", "Y", "Y", "Y", "Sb", "Sb", "Sb", "Sb", "Sb"], "cartesian_positions_angstrom": [[-2.907, 4.603, -14.284], [-5.448, 7.948, -14.321], [-0.0, 4.186, -14.184], [0.774, 10.042, -13.905], [-4.961, 10.862, -13.903], [-0.427, 1.3, -13.945], [0.416, 7.073, -13.909], [-2.537, 7.542, -13.683], [-5.827, 5.016, -13.711], [-2.093, 10.456, -12.853], [-2.366, 3.01, -11.633], [2.37, 5.339, -11.641], [-2.209, 5.667, -11.574], [-6.148, 6.867, -11.598], [0.1, 6.28, -10.433], [-0.094, 2.082, -10.435], [-0.283, 10.523, -10.268], [-3.895, 10.359, -10.266], [-4.184, 6.269, -9.978], [0.005, 4.178, -8.761], [-4.204, 12.492, -8.752], [0.031, 8.398, -8.748], [-4.062, 8.422, -8.542], [-4.287, 4.111, -8.546], [-6.355, 4.199, -7.234], [2.093, 4.192, -7.315], [2.09, 8.356, -7.339], [-2.089, 4.167, -7.319], [-1.993, 8.335, -7.232], [-2.088, 10.444, -5.893], [-6.275, 6.301, -5.906], [2.079, 6.274, -5.932], [-2.079, 2.088, -5.932], [-2.077, 6.232, -5.906], [-4.176, 2.088, -4.326], [-4.176, 6.264, -4.326], [-4.176, 10.439, -4.326], [0.0, 2.088, -4.326], [0.0, 6.264, -4.326], [-4.176, 4.176, -2.748], [-4.176, 8.351, -2.748], [0.0, 0.0, -2.748], [0.0, 4.176, -2.748], [0.0, 8.351, -2.748], [-6.264, 4.176, -1.374], [2.088, 4.176, -1.374], [2.088, 8.351, -1.374], [-2.088, 4.176, -1.374], [-2.088, 8.351, -1.374], [-2.088, 10.439, 0.0], [-6.264, 6.264, 0.0], [2.088, 6.264, 0.0], [-2.088, 2.088, 0.0], [-2.088, 6.264, 0.0], [-4.176, 2.088, 1.579], [-4.176, 6.264, 1.579], [-4.176, 10.439, 1.579], [0.0, 2.088, 1.579], [0.0, 6.264, 1.579], [-4.176, 4.176, 3.158], [-4.176, 8.351, 3.158], [0.0, 0.0, 3.158], [0.0, 4.176, 3.158], [0.0, 8.351, 3.158], [-6.264, 4.176, 4.531], [2.088, 4.176, 4.531], [2.088, 8.351, 4.531], [-2.088, 4.176, 4.531], [-2.088, 8.351, 4.531], [-2.07, 10.456, 5.905], [-6.272, 6.254, 5.932], [2.086, 6.264, 5.898], [-2.083, 2.098, 5.932], [-2.108, 6.248, 5.904], [-4.166, 10.55, 7.454], [-0.013, 6.142, 7.453], [-4.177, 6.247, 7.513], [-4.176, 2.101, 7.516], [-0.002, 2.085, 7.55], [0.042, 8.246, 8.93], [-4.215, 8.448, 8.935], [-4.175, 4.176, 9.183], [-0.049, 0.036, 9.19], [0.048, 4.132, 9.196], [-2.087, 8.344, 10.202], [-6.148, 8.485, 10.453], [1.975, 8.202, 10.45], [-6.268, 4.236, 10.658], [-2.087, 4.116, 10.664], [-1.512, 10.312, 11.59], [-2.667, 6.389, 11.614], [-2.986, 1.848, 11.658], [-5.361, 6.501, 11.684], [2.077, 6.252, 12.677], [-3.392, 9.986, 13.721], [-0.807, 6.682, 13.742], [-1.302, 3.729, 13.919], [-7.062, 4.59, 13.883], [1.675, 3.412, 13.95], [2.487, 9.095, 13.926], [-4.182, 4.167, 14.237], [-3.763, 7.068, 14.351], [-0.432, 9.61, 14.296], [-1.689, 0.804, 17.131], [-4.176, 4.166, 17.272], [1.678, 3.336, 17.176], [-0.825, 6.638, 17.142], [-3.376, 10.028, 17.145], [-1.246, 3.729, 17.111], [-3.744, 7.103, 17.369], [2.076, 6.245, 16.999], [-0.447, 9.576, 17.276], [-7.113, 4.588, 17.052], [-1.264, 3.738, 20.3], [-3.77, 7.084, 20.477], [2.07, 6.242, 20.233], [-0.436, 9.585, 20.299], [-7.111, 4.571, 20.185], [-0.85, 6.66, 20.297], [-3.362, 10.007, 20.305], [-1.684, 0.819, 20.244], [-4.185, 4.162, 20.386], [1.658, 3.318, 20.311], [-0.861, 6.667, 23.431], [-3.383, 9.98, 23.452], [-1.681, 0.808, 23.34], [-4.163, 4.177, 23.509], [1.67, 3.305, 23.437], [-0.446, 9.602, 23.32], [-7.095, 4.551, 23.259], [-1.254, 3.744, 23.498], [-3.77, 7.083, 23.7], [2.059, 6.229, 23.461]]}, "structure_relaxed_in_r2scan": {"lattice_angstrom": [[4.176, 8.351, 0.0], [-8.351, 4.176, 0.0], [-1.676, -3.376, 40.632]], "species": ["Y", "Y", "Sb", "Sb", "Sb", "Y", "Y", "Sb", "Sb", "Y", "Ga", "Ga", "Ga", "Ga", "Sb", "Sb", "Sb", "Sb", "Sb", "Ga", "Ga", "Ga", "Ga", "Ga", "As", "As", "As", "As", "As", "Ga", "Ga", "Ga", "Ga", "Ga", "Sb", "Sb", "Sb", "Sb", "Sb", "Ga", "Ga", "Ga", "Ga", "Ga", "As", "As", "As", "As", "As", "Ga", "Ga", "Ga", "Ga", "Ga", "Sb", "Sb", "Sb", "Sb", "Sb", "Ga", "Ga", "Ga", "Ga", "Ga", "As", "As", "As", "As", "As", "Ga", "Ga", "Ga", "Ga", "Ga", "Sb", "Sb", "Sb", "Sb", "Sb", "Ga", "Ga", "Ga", "Ga", "Ga", "As", "As", "As", "As", "As", "Ga", "Ga", "Ga", "Ga", "Y", "Sb", "Sb", "Y", "Y", "Sb", "Sb", "Sb", "Y", "Y", "Y", "Y", "Y", "Y", "Y", "Sb", "Sb", "Sb", "Sb", "Sb", "Y", "Y", "Y", "Y", "Y", "Sb", "Sb", "Sb", "Sb", "Sb", "Y", "Y", "Y", "Y", "Y", "Sb", "Sb", "Sb", "Sb", "Sb"], "cartesian_positions_angstrom": [[-2.914, 4.595, -14.3], [-5.447, 7.938, -14.335], [-0.003, 4.179, -14.177], [0.773, 10.047, -13.873], [-4.955, 10.837, -13.878], [-0.44, 1.29, -14.016], [0.431, 7.068, -13.983], [-2.527, 7.514, -13.685], [-5.839, 5.023, -13.701], [-2.091, 10.444, -12.801], [-2.329, 3.017, -11.614], [2.336, 5.326, -11.624], [-2.189, 5.664, -11.566], [-6.156, 6.862, -11.585], [0.102, 6.271, -10.413], [-0.09, 2.083, -10.413], [-0.244, 10.529, -10.258], [-3.932, 10.348, -10.258], [-4.178, 6.264, -9.987], [0.002, 4.175, -8.735], [-4.216, 12.478, -8.75], [0.042, 8.402, -8.748], [-4.058, 8.409, -8.533], [-4.294, 4.118, -8.533], [-6.368, 4.197, -7.23], [2.095, 4.194, -7.306], [2.089, 8.354, -7.329], [-2.093, 4.162, -7.308], [-1.983, 8.331, -7.231], [-2.088, 10.44, -5.892], [-6.276, 6.3, -5.9], [2.078, 6.272, -5.923], [-2.078, 2.085, -5.923], [-2.076, 6.229, -5.9], [-4.176, 2.088, -4.326], [-4.176, 6.264, -4.326], [-4.176, 10.439, -4.326], [0.0, 2.088, -4.326], [0.0, 6.264, -4.326], [-4.176, 4.176, -2.748], [-4.176, 8.351, -2.748], [0.0, 0.0, -2.748], [0.0, 4.176, -2.748], [0.0, 8.351, -2.748], [-6.264, 4.176, -1.374], [2.088, 4.176, -1.374], [2.088, 8.351, -1.374], [-2.088, 4.176, -1.374], [-2.088, 8.351, -1.374], [-2.088, 10.439, 0.0], [-6.264, 6.264, 0.0], [2.088, 6.264, 0.0], [-2.088, 2.088, 0.0], [-2.088, 6.264, 0.0], [-4.176, 2.088, 1.579], [-4.176, 6.264, 1.579], [-4.176, 10.439, 1.579], [0.0, 2.088, 1.579], [0.0, 6.264, 1.579], [-4.176, 4.176, 3.158], [-4.176, 8.351, 3.158], [0.0, 0.0, 3.158], [0.0, 4.176, 3.158], [0.0, 8.351, 3.158], [-6.264, 4.176, 4.531], [2.088, 4.176, 4.531], [2.088, 8.351, 4.531], [-2.088, 4.176, 4.531], [-2.088, 8.351, 4.531], [-2.072, 10.454, 5.899], [-6.273, 6.254, 5.927], [2.088, 6.263, 5.896], [-2.081, 2.097, 5.928], [-2.104, 6.248, 5.898], [-4.165, 10.56, 7.445], [-0.011, 6.134, 7.444], [-4.178, 6.254, 7.498], [-4.176, 2.092, 7.5], [-0.001, 2.086, 7.543], [0.04, 8.24, 8.912], [-4.216, 8.454, 8.914], [-4.176, 4.174, 9.133], [-0.055, 0.039, 9.179], [0.049, 4.131, 9.183], [-2.089, 8.344, 10.18], [-6.154, 8.493, 10.438], [1.976, 8.198, 10.435], [-6.256, 4.246, 10.622], [-2.102, 4.107, 10.624], [-1.517, 10.327, 11.564], [-2.667, 6.374, 11.59], [-2.986, 1.865, 11.631], [-5.363, 6.488, 11.652], [2.081, 6.252, 12.696], [-3.362, 9.986, 13.704], [-0.829, 6.682, 13.721], [-1.29, 3.728, 13.973], [-7.063, 4.593, 13.926], [1.694, 3.403, 13.918], [2.479, 9.102, 13.894], [-4.177, 4.165, 14.174], [-3.758, 7.07, 14.363], [-0.428, 9.608, 14.304], [-1.685, 0.802, 17.146], [-4.179, 4.158, 17.261], [1.673, 3.333, 17.191], [-0.82, 6.635, 17.186], [-3.375, 10.024, 17.183], [-1.245, 3.729, 17.116], [-3.746, 7.094, 17.355], [2.078, 6.241, 16.987], [-0.446, 9.571, 17.265], [-7.116, 4.581, 17.061], [-1.258, 3.737, 20.315], [-3.767, 7.08, 20.473], [2.075, 6.239, 20.267], [-0.429, 9.582, 20.316], [-7.105, 4.573, 20.212], [-0.844, 6.656, 20.322], [-3.357, 10.002, 20.316], [-1.679, 0.814, 20.26], [-4.18, 4.158, 20.375], [1.662, 3.318, 20.322], [-0.857, 6.662, 23.456], [-3.376, 9.983, 23.449], [-1.679, 0.81, 23.366], [-4.161, 4.175, 23.5], [1.671, 3.308, 23.455], [-0.446, 9.597, 23.365], [-7.092, 4.554, 23.311], [-1.252, 3.745, 23.515], [-3.767, 7.081, 23.728], [2.066, 6.226, 23.481]]}}, {"contact_face": "(100)", "contact_strains_percent": [6.3, 6.3], "area_angstrom2": 87.2, "formula": "As20Ga40Sb45Y20", "electron_barrier_eV": 0.37, "hole_barrier_eV": 0.04, "interface_energy_J_per_m2": 0.72, "k_mesh": [4, 4, 1], "largest_force_eV_per_angstrom": 0.042, "relaxation_settled": true, "thickest_mixed_layer_angstrom": 0.0, "contact_atoms": 40, "contact_atoms_over_3.6_angstrom_from_the_semiconductors": 26, "structure_from_the_learned_potential": {"lattice_angstrom": [[4.176, 8.351, 0.0], [-8.351, 4.176, 0.0], [-1.033, 3.107, 41.166]], "species": ["Sb", "Sb", "Y", "Y", "Y", "Y", "Sb", "Sb", "Sb", "Sb", "Sb", "Sb", "Sb", "Ga", "Ga", "Ga", "Ga", "Ga", "As", "As", "As", "As", "As", "Ga", "Ga", "Ga", "Ga", "Ga", "Sb", "Sb", "Sb", "Sb", "Sb", "Ga", "Ga", "Ga", "Ga", "Ga", "As", "As", "As", "As", "As", "Ga", "Ga", "Ga", "Ga", "Ga", "Sb", "Sb", "Sb", "Sb", "Sb", "Ga", "Ga", "Ga", "Ga", "Ga", "As", "As", "As", "As", "As", "Ga", "Ga", "Ga", "Ga", "Ga", "Sb", "Sb", "Sb", "Sb", "Sb", "Ga", "Ga", "Ga", "Ga", "Ga", "As", "As", "As", "As", "As", "Ga", "Ga", "Ga", "Ga", "Ga", "Sb", "Sb", "Sb", "Sb", "Sb", "Sb", "Y", "Sb", "Y", "Y", "Y", "Sb", "Sb", "Y", "Y", "Y", "Y", "Sb", "Sb", "Sb", "Sb", "Y", "Y", "Y", "Y", "Sb", "Sb", "Sb", "Sb", "Y", "Y", "Y", "Y", "Sb", "Sb", "Sb", "Sb"], "cartesian_positions_angstrom": [[-1.129, 4.127, -13.021], [1.1, 8.433, -13.045], [-4.129, 3.161, -12.983], [-0.075, 1.043, -13.0], [-1.868, 7.165, -12.836], [1.845, 5.399, -12.839], [-5.388, 6.342, -12.711], [-2.996, 10.401, -12.732], [-4.781, 10.44, -10.363], [-3.564, 6.27, -10.358], [-0.016, 6.269, -10.272], [-0.637, 2.094, -10.138], [-3.541, 2.084, -10.137], [-4.169, 8.357, -8.807], [4.052, 8.345, -8.663], [-4.05, 4.185, -8.659], [-0.095, 4.208, -8.641], [0.095, 8.325, -8.636], [-6.264, 4.18, -7.418], [2.086, 4.124, -7.368], [2.085, 8.288, -7.157], [-2.08, 4.245, -7.156], [-2.083, 8.414, -7.362], [-2.086, 10.476, -5.952], [-6.266, 6.238, -5.955], [2.087, 6.169, -5.895], [-2.088, 2.092, -5.873], [-2.087, 6.365, -5.894], [-4.176, 2.088, -4.326], [-4.176, 6.264, -4.326], [-4.176, 10.439, -4.326], [0.0, 2.088, -4.326], [0.0, 6.264, -4.326], [-4.176, 4.176, -2.748], [-4.176, 8.351, -2.748], [0.0, 0.0, -2.748], [0.0, 4.176, -2.748], [0.0, 8.351, -2.748], [-6.264, 4.176, -1.374], [2.088, 4.176, -1.374], [2.088, 8.351, -1.374], [-2.088, 4.176, -1.374], [-2.088, 8.351, -1.374], [-2.088, 10.439, 0.0], [-6.264, 6.264, 0.0], [2.088, 6.264, 0.0], [-2.088, 2.088, 0.0], [-2.088, 6.264, 0.0], [-4.176, 2.088, 1.579], [-4.176, 6.264, 1.579], [-4.176, 10.439, 1.579], [0.0, 2.088, 1.579], [0.0, 6.264, 1.579], [-4.176, 4.176, 3.158], [-4.176, 8.351, 3.158], [0.0, 0.0, 3.158], [0.0, 4.176, 3.158], [0.0, 8.351, 3.158], [-6.264, 4.176, 4.531], [2.088, 4.176, 4.531], [2.088, 8.351, 4.531], [-2.088, 4.176, 4.531], [-2.088, 8.351, 4.531], [-2.074, 10.441, 5.915], [-6.279, 6.263, 5.915], [2.095, 6.262, 5.902], [-2.089, 2.088, 5.908], [-2.099, 6.267, 5.902], [-0.003, 6.259, 7.466], [-4.167, 10.468, 7.492], [-4.187, 6.224, 7.493], [-0.016, 2.057, 7.511], [-4.16, 2.112, 7.512], [-4.178, 8.346, 9.005], [0.097, 8.345, 9.042], [-0.097, 4.173, 9.043], [-8.322, 4.166, 9.152], [-4.206, 4.177, 9.155], [-2.024, 8.339, 10.305], [2.021, 4.176, 10.308], [2.134, 8.337, 10.534], [-2.132, 4.179, 10.537], [-6.266, 4.17, 10.605], [-2.057, 6.363, 11.796], [2.052, 6.156, 11.798], [-2.087, 10.296, 11.824], [-6.274, 6.394, 11.824], [-2.084, 2.079, 11.97], [-4.172, 6.898, 13.302], [-4.189, 9.796, 13.306], [-0.002, 6.266, 13.438], [0.004, 9.825, 13.524], [-0.005, 2.686, 13.532], [-0.072, 0.892, 15.897], [-0.895, 4.411, 16.0], [-4.129, 3.291, 15.873], [0.886, 8.123, 16.01], [-3.134, 10.379, 16.164], [-5.252, 6.332, 16.151], [2.142, 5.158, 16.219], [-2.158, 7.386, 16.184], [-0.039, 1.124, 19.072], [-4.149, 3.052, 19.022], [2.081, 5.208, 19.212], [-2.085, 7.335, 19.164], [1.054, 8.358, 19.096], [-3.144, 10.515, 19.168], [-1.07, 4.182, 19.078], [-5.235, 6.21, 19.151], [-3.146, 10.462, 22.2], [1.049, 8.351, 22.167], [-5.256, 6.25, 22.169], [-1.051, 4.162, 22.132], [2.082, 5.225, 22.246], [-2.11, 7.317, 22.166], [-0.028, 1.052, 22.166], [-4.182, 3.129, 22.091], [-2.108, 7.309, 25.168], [2.166, 5.257, 25.311], [-4.156, 3.119, 25.127], [-0.089, 1.02, 25.259], [-5.296, 6.264, 25.187], [-0.992, 4.18, 25.163], [-3.139, 10.469, 25.255], [1.038, 8.336, 25.239]]}, "structure_relaxed_in_r2scan": {"lattice_angstrom": [[4.176, 8.351, 0.0], [-8.351, 4.176, 0.0], [-1.043, 3.122, 41.2]], "species": ["Sb", "Sb", "Y", "Y", "Y", "Y", "Sb", "Sb", "Sb", "Sb", "Sb", "Sb", "Sb", "Ga", "Ga", "Ga", "Ga", "Ga", "As", "As", "As", "As", "As", "Ga", "Ga", "Ga", "Ga", "Ga", "Sb", "Sb", "Sb", "Sb", "Sb", "Ga", "Ga", "Ga", "Ga", "Ga", "As", "As", "As", "As", "As", "Ga", "Ga", "Ga", "Ga", "Ga", "Sb", "Sb", "Sb", "Sb", "Sb", "Ga", "Ga", "Ga", "Ga", "Ga", "As", "As", "As", "As", "As", "Ga", "Ga", "Ga", "Ga", "Ga", "Sb", "Sb", "Sb", "Sb", "Sb", "Ga", "Ga", "Ga", "Ga", "Ga", "As", "As", "As", "As", "As", "Ga", "Ga", "Ga", "Ga", "Ga", "Sb", "Sb", "Sb", "Sb", "Sb", "Sb", "Y", "Sb", "Y", "Y", "Y", "Sb", "Sb", "Y", "Y", "Y", "Y", "Sb", "Sb", "Sb", "Sb", "Y", "Y", "Y", "Y", "Sb", "Sb", "Sb", "Sb", "Y", "Y", "Y", "Y", "Sb", "Sb", "Sb", "Sb"], "cartesian_positions_angstrom": [[-1.122, 4.125, -13.034], [1.098, 8.422, -13.061], [-4.125, 3.137, -12.977], [-0.079, 1.057, -12.994], [-1.888, 7.159, -12.847], [1.867, 5.402, -12.858], [-5.356, 6.34, -12.706], [-3.019, 10.385, -12.726], [-4.752, 10.437, -10.345], [-3.603, 6.269, -10.338], [-0.01, 6.272, -10.272], [-0.648, 2.081, -10.115], [-3.53, 2.1, -10.11], [-4.175, 8.355, -8.791], [4.065, 8.34, -8.643], [-4.066, 4.19, -8.636], [-0.096, 4.211, -8.636], [0.096, 8.324, -8.629], [-6.265, 4.178, -7.387], [2.078, 4.12, -7.354], [2.086, 8.278, -7.152], [-2.082, 4.254, -7.152], [-2.078, 8.414, -7.352], [-2.084, 10.472, -5.942], [-6.268, 6.237, -5.943], [2.084, 6.161, -5.889], [-2.088, 2.09, -5.875], [-2.084, 6.371, -5.888], [-4.176, 2.088, -4.326], [-4.176, 6.264, -4.326], [-4.176, 10.439, -4.326], [0.0, 2.088, -4.326], [0.0, 6.264, -4.326], [-4.176, 4.176, -2.748], [-4.176, 8.351, -2.748], [0.0, 0.0, -2.748], [0.0, 4.176, -2.748], [0.0, 8.351, -2.748], [-6.264, 4.176, -1.374], [2.088, 4.176, -1.374], [2.088, 8.351, -1.374], [-2.088, 4.176, -1.374], [-2.088, 8.351, -1.374], [-2.088, 10.439, 0.0], [-6.264, 6.264, 0.0], [2.088, 6.264, 0.0], [-2.088, 2.088, 0.0], [-2.088, 6.264, 0.0], [-4.176, 2.088, 1.579], [-4.176, 6.264, 1.579], [-4.176, 10.439, 1.579], [0.0, 2.088, 1.579], [0.0, 6.264, 1.579], [-4.176, 4.176, 3.158], [-4.176, 8.351, 3.158], [0.0, 0.0, 3.158], [0.0, 4.176, 3.158], [0.0, 8.351, 3.158], [-6.264, 4.176, 4.531], [2.088, 4.176, 4.531], [2.088, 8.351, 4.531], [-2.088, 4.176, 4.531], [-2.088, 8.351, 4.531], [-2.075, 10.438, 5.916], [-6.279, 6.264, 5.916], [2.094, 6.26, 5.9], [-2.089, 2.088, 5.91], [-2.097, 6.267, 5.9], [-0.001, 6.262, 7.459], [-4.17, 10.467, 7.485], [-4.184, 6.23, 7.485], [-0.016, 2.061, 7.508], [-4.162, 2.111, 7.508], [-4.179, 8.348, 9.003], [0.104, 8.342, 9.035], [-0.108, 4.181, 9.035], [-8.323, 4.164, 9.134], [-4.207, 4.182, 9.135], [-2.018, 8.343, 10.294], [2.013, 4.178, 10.297], [2.137, 8.334, 10.517], [-2.14, 4.188, 10.518], [-6.266, 4.172, 10.568], [-2.055, 6.364, 11.786], [2.054, 6.158, 11.786], [-2.078, 10.313, 11.798], [-6.28, 6.381, 11.799], [-2.089, 2.085, 11.948], [-4.184, 6.91, 13.267], [-4.171, 9.79, 13.271], [-0.001, 6.264, 13.424], [0.004, 9.856, 13.493], [-0.009, 2.663, 13.501], [-0.073, 0.922, 15.879], [-0.885, 4.395, 16.0], [-4.132, 3.258, 15.858], [0.874, 8.143, 16.01], [-3.151, 10.38, 16.147], [-5.242, 6.334, 16.13], [2.136, 5.157, 16.214], [-2.157, 7.381, 16.185], [-0.035, 1.073, 19.076], [-4.165, 3.104, 19.029], [2.09, 5.265, 19.211], [-2.109, 7.271, 19.166], [1.045, 8.353, 19.094], [-3.138, 10.489, 19.161], [-1.064, 4.175, 19.079], [-5.234, 6.216, 19.14], [-3.161, 10.444, 22.211], [1.04, 8.38, 22.173], [-5.245, 6.257, 22.175], [-1.036, 4.158, 22.142], [2.083, 5.217, 22.247], [-2.103, 7.313, 22.175], [-0.021, 1.047, 22.174], [-4.178, 3.125, 22.102], [-2.055, 7.304, 25.185], [2.103, 5.237, 25.32], [-4.222, 3.137, 25.138], [-0.046, 1.03, 25.272], [-5.275, 6.264, 25.21], [-1.011, 4.175, 25.192], [-3.146, 10.457, 25.274], [1.04, 8.337, 25.254]]}}], "notes_on_the_results": {"notes": ["at electron barriers under 0.19 eV the Fermi level is inside r²SCAN's own conduction band, whose electrons may hold the barrier up", "at hole barriers under −0.03 eV the Fermi level is inside r²SCAN's own valence band, whose holes may hold the barrier up", "the search could add or remove atoms at the chemical potentials given, as if from a reservoir, and the interface energy includes what that gained; had the two crystals been their only source, with pure elements left over or the alloy's proportions shifted, the same cells would give 0.73 J/m², or less if those elements reacted in turn", "along (001) this ordered alloy is a stack of pure planes, and the search tried only three of each face's four endings, so which parent compound's layer meets the contact, and a surplus of up to a plane, may come from that limit or from only a slight preference"]}, "run_times": ["structure search with the learned potential PET-MAD, 4 runs (110 to 153 atoms): 396 to 558 s each on 16 vCPUs (AMD EPYC).", "r²SCAN relaxation in our DFT code, 4 runs (110 to 153 atoms): 124 to 245 s each on 16 vCPUs (AMD EPYC).", "r²SCAN single point in our DFT code (110 atoms): 1,028 s on 16 vCPUs (Intel Xeon).", "r²SCAN single point in our DFT code, 3 runs (125 to 153 atoms): 109 to 152 s each on 60 vCPUs (AMD EPYC, Intel Xeon)."]}